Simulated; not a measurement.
{"formula": "La2Pd5Cu2", "space_group": "P4/mmm", "property": "electric field gradients and quadrupole couplings", "method": {"name": "r²SCAN", "program": "our DFT code", "known_error": "In our tests on 74 crystals, 83 quadrupole couplings of various elements lay typically 10% from the measured ones, and within 25% four times in five, though small ones can be far off."}, "notes": ["The gradients are for atoms at rest. Vzz is the tensor's principal value of largest size. A coupling is the size of eQVzz/h, for the isotope's tabulated quadrupole moment Q (Stone, IAEA, INDC(NDS)-0833, 2021). A site's number counts its element's sites in the structure's order."], "caution": "Some of these results are doubtful; see the notes after them.", "values": {"sites": {"La1": {"Vzz_1e21_V_per_m2": -2.49, "asymmetry": 0.0, "isotope": "139La", "quadrupole_coupling_size_MHz": 12.4, "highest_NQR_line_MHz": 2.66}, "La2": {"Vzz_1e21_V_per_m2": 2.77, "asymmetry": 0.0, "isotope": "139La", "quadrupole_coupling_size_MHz": 13.8, "highest_NQR_line_MHz": 2.96}, "Pd1": {"Vzz_1e21_V_per_m2": -13.0, "asymmetry": 0.0, "isotope": "105Pd", "quadrupole_coupling_size_MHz": 207, "highest_NQR_line_MHz": 62.2}, "Pd2": {"Vzz_1e21_V_per_m2": -10.3, "asymmetry": 0.39, "isotope": "105Pd", "quadrupole_coupling_size_MHz": 165, "highest_NQR_line_MHz": 48.0}, "Cu": {"Vzz_1e21_V_per_m2": -3.9, "asymmetry": 0.0, "Vzz_axis": "along c (towards a neighbouring Cu)", "isotope": "63Cu", "quadrupole_coupling_size_MHz": 20.7, "highest_NQR_line_MHz": 10.4}}}, "structure": {"cell": {"a": 4.229, "c": 9.177}, "sites": [["La", "1a", 0, 0, 0], ["La", "1b", 0, 0, 0.5], ["Pd", "1c", 0.5, 0.5, 0], ["Pd", "4i", 0, 0.5, 0.2265], ["Cu", "2h", 0.5, 0.5, 0.3759]], "relaxed_in": "r²SCAN", "starting_structure": "a calculated one from the Alexandria database"}, "ground_state": {"method": "r²SCAN", "program": "our DFT code", "energy_above_hull_meV_per_atom": 67, "magnetic_order": "none"}, "notes_on_the_results": {"notes": ["By Löwdin's projections, Cu's d orbitals hold 9.73 electrons, and dxy + dx²−y² − (dxz + dyz)/2 − dz² is +0.01, with z along the axis of Vzz. These counts move charge from anions to cations, so they compare only between sites with like neighbours, and to about 0.03 electron. A positive imbalance makes Vzz more positive, but uneven p orbitals, which aren't counted, often outweigh it.", "The gradient at Pd1 and Pd2 is what is left of large parts that cancel. In our repeats of gradients over 0.3 × 10²¹ V/m² that passed our other checks, our DFT code's and VASP's sizes differed by over a quarter at 3 of 36 sites of Pd and 12 of 55 of Pt.", "At La1, La2, Pd1 and Pd2, a coarser mesh of k-points may change the gradient by up to a quarter, or by 0.04 × 10²¹ V/m² where it is small."]}, "run_times": {"this_property": ["Our DFT code, r²SCAN single point with electric field gradients (9 atoms, 2,352 k-points): 32 s on 16 vCPUs (AMD EPYC).", "Our DFT code, r²SCAN single point with electric field gradients (9 atoms, 1,152 k-points): 43 s on 4 vCPUs (AMD EPYC).", "Our DFT code, r²SCAN single point (9 atoms, 576 k-points): 35 s on 4 vCPUs (AMD EPYC).", "Together these used 14 vCPU-minutes."]}}